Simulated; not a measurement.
{"formula": "BaSbSe2F", "space_group": "P-1", "property": "one free layer's structure and bands, and the energy to peel it off the crystal", "method": {"name": "r²SCAN+rVV10, with HSE06 for the gap that is marked so", "program": "dft", "known_error": "In our tests its exfoliation energies lay within the wide scatter of measurements for three crystals and 35% under the one measurement for a fourth, the gaps of 11 monolayers were on average a fifth narrower than tunnelling spectra give on a substrate (which itself narrows them), and the ionisation energies of three dichalcogenides were within 0.15 eV of the usual values on a substrate, so that with the narrow gaps their affinities came out 0.4 to 0.6 eV too large, while wide-gap BN's ionisation energy was 1.5 eV too small. Those tests were all without HSE06."}, "notes": ["X lies along the layer's a, and Y along its b.", "Here k is in the reciprocal vectors of the layer's cell.", "The layer's other figures leave out spin–orbit coupling.", "The layer was relaxed with about 14 Å of vacuum between its images, keeping its symmetry, and wasn't tested for distortions or unstable vibrations. Its cell is converged to about 0.3% by its stress, with any steps made between relaxations in fixed cells.", "The space group and the ground state are the bulk crystal's, as are the sizes of the errors in the later notes, though their warnings about the method hold for the layer too.", "The remaining notes are on the crystal's structure and ground state.", "The gap in r²SCAN+rVV10 is typically 20 to 30% too narrow, by our tests."], "caution": "Some of these results are doubtful; see the notes after them.", "structure": {"free_layer": {"layer_group_in_its_standard_setting": "p2_1/b11", "cell": {"a": 6.22, "b": 6.323, "gamma": 90.0}, "columns": ["element", "x", "y", "height_Å"], "atoms": [["Ba", 0.2525, 0.4966, -1.477], ["Ba", 0.7525, 0.0034, -1.477], ["Ba", 0.2475, 0.9966, 1.477], ["Ba", 0.7475, 0.5034, 1.477], ["Sb", 0.2073, 0.0411, -5.147], ["Sb", 0.7074, 0.4589, -5.147], ["Sb", 0.2927, 0.5411, 5.147], ["Sb", 0.7926, 0.9589, 5.147], ["Se", 0.2812, 0.4474, -5.291], ["Se", 0.7812, 0.0526, -5.291], ["Se", 0.2526, 0.9949, -2.675], ["Se", 0.7526, 0.5051, -2.675], ["Se", 0.2474, 0.4949, 2.675], ["Se", 0.7474, 0.0051, 2.675], ["Se", 0.2188, 0.9474, 5.291], ["Se", 0.7188, 0.5526, 5.291], ["F", 0.4998, 0.7522, -0.022], ["F", 0.9998, 0.7478, -0.022], ["F", 0.0002, 0.2522, 0.022], ["F", 0.5002, 0.2478, 0.022]], "relaxed_in": "r²SCAN+rVV10"}, "bulk_crystal": {"cell": {"a": 6.23, "b": 6.332, "c": 13.815, "alpha": 94.9, "beta": 85.35, "gamma": 90.18}, "sites": [["Ba", "2i", 0.228, 0.0154, 0.1065], ["Ba", "2i", 0.272, 0.4761, 0.8923], ["Sb", "2i", 0.2649, -0.0307, 0.6255], ["Sb", "2i", 0.2303, 0.621, 0.3747], ["Se", "2i", 0.1628, 1.0301, 0.3716], ["Se", "2i", 0.2124, 0.5282, 0.1956], ["Se", "2i", 0.2886, 0.957, 0.8055], ["Se", "2i", 0.3446, 0.3747, 0.6176], ["F", "2i", -0.0003, 0.746, 0.9982], ["F", "2i", 0.4999, 0.2489, 0.0016]], "relaxed_in": "r²SCAN+rVV10", "starting_structure": "a calculated one from the Alexandria database"}}, "values": {"exfoliation_energy_meV_per_Å2": 20.8, "exfoliation_energy_meV_per_atom": 41, "layer_band_gap_eV": 1.73, "layer_gap_is_direct": false, "layer_least_direct_gap_eV": 1.92, "layer_valence_top_at": "a point near k = (0.16, 0.19)", "layer_conduction_bottom_at": "Y", "layer_band_gap_hse06_eV": 2.19, "layer_band_gap_with_spin_orbit_eV": 1.62, "layer_ionisation_energy_eV": 5.76, "layer_electron_affinity_eV": 4.03, "layer_magnetic_order": "none", "layer_thickness_between_outermost_nuclei_Å": 10.58, "layer_strain_when_freed_percent": {"least": -0.3, "greatest": 0.0}, "layer_spacing_in_the_crystal_Å": 13.72, "shortest_contact_between_layers_Å": 3.67}, "ground_state": {"method": "r²SCAN+rVV10", "program": "dft", "energy_above_hull_meV_per_atom": 0, "magnetic_order": "none"}, "notes_on_the_results": {"notes": ["Where the edges lie is less sure than the gap, since other valleys may come close.", "In HSE06, by the DFT code, at the same positions and without spin–orbit coupling, the layer's gap is 2.19 eV, indirect by 0.13 eV. The crystal's gap in HSE06 is 1.88 eV.", "In the DFT code's r²SCAN+rVV10, the layer's gap is 1.62 eV with spin–orbit coupling and 1.73 eV without.", "The shortest contact between the crystal's layers is Sb–Se, which may be partly a chemical bond, unlike those in the van der Waals crystals of our tests.", "The remaining notes are on the crystal's structure and ground state.", "The crystal's relaxation moved far from the starting structure."]}, "run_times": {"this_property": ["r²SCAN+rVV10 single point, 12 runs (20 atoms): from 10 s to 13 s (both of those: 32 k-points) on 16 vCPUs (AMD EPYC), summing to 2.4 min.", "r²SCAN+rVV10 single point, 2 runs (20 atoms, cell with vacuum): 23 s (12 k-points) and 31 s (16 k-points) on 4 vCPUs (AMD EPYC).", "r²SCAN+rVV10 relaxation in a fixed cell, 5 runs (20 atoms, 16 k-points, cell with vacuum): from 16 s (4 steps) to 25 s (7 steps) on 16 vCPUs (AMD EPYC), summing to 1.7 min.", "r²SCAN+rVV10 single point with band energies, 10 runs (20 atoms, cell with vacuum): from 18 s (12 k-points, bands at 18 k-points) to 53 s (16 k-points, bands at 40 k-points) on 16 vCPUs (AMD EPYC), summing to 5.4 min.", "HSE06 single point with band energies, 2 runs (20 atoms): 35 s (9 k-points, bands at 4 k-points, cell with vacuum) and 48 s (24 k-points, bands at 6 k-points) on 32 vCPUs (AMD EPYC).", "r²SCAN+rVV10+SOC single point with band energies, 2 runs (20 atoms, 12 k-points, cell with vacuum): 37 s (bands at 16 k-points) and 47 s (with a search for the band edges over many further k-points) on 16 vCPUs (AMD EPYC).", "Together these used 3.7 vCPU-hours."]}}